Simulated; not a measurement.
{"series": "Ni adatoms at steps of Ti", "what_changes": "the step", "about": "These values are gathered from the members' own records, and the series may have further members that aren't given here. A pair of members is compared in the methods that have both. The methods disagree on it if two put it in opposite orders, each by more than any stated margin, and it's otherwise too close to tell if one is within that margin. Signs are counted likewise. A percentage is null where the mean size is within the margin. Agreement between methods doesn't show that they're right.", "quantities": [{"quantity": "barrier for hopping along the step's foot, in eV"}, {"quantity": "Ehrlich–Schwoebel barrier, by a hop, in eV", "methods_and_checks": ["Plane-wave PAW in the DFT code. Sites and paths were searched on a learned potential that was corrected to each member's first method, and were converged in every semilocal one, while any hybrid's values are single points. The steps lie only four to six rows apart, and wider terraces weren't tried. That, the slab's thinness and its k-mesh can each move a small value by a large part of itself. An Ehrlich–Schwoebel barrier is the descent's saddle less that of the terrace's hop. Against 5 measured barriers along steps, r²SCAN+rVV10's median error is 35% (0.27 eV), and against 10 measured Ehrlich–Schwoebel barriers it is 0.15 eV (120% of their mean size), with 0.68 eV the worst. PBEsol's are 39% and 136%, and RPBE's 30% and 98%. Always guessing the median measured value would err by 18% and 0.05 eV (44%), so both miss our marks. It was noticed afterwards that one measured descent probably counts from a trap at the step's brink. Counted so, r²SCAN+rVV10's median error falls to 0.10 eV (85%), which still misses. Real steps have kinks, at which descent can be easier."], "members": [{"member": "a B step (with a triangular microfacet) of Ti(0001)", "note": "Its own record lists a doubt.", "PBEsol": 1.124, "RPBE": 1.014}, {"member": "an A step (with a square microfacet) of Ti(0001)", "note": "Its own record lists a doubt.", "PBEsol": 1.145, "RPBE": 0.886}], "agreement": {"margin": 0.02, "all methods": {"on_each_member's_sign": {"agree": 2, "disagree": 0}, "on_each_pair's_order": {"agree": 0, "disagree": 1}}, "RPBE against PBEsol": {"on_each_member's_sign": {"agree": 2, "disagree": 0}, "on_each_pair's_order": {"agree": 0, "disagree": 1}, "mean_difference": -0.185, "mean_absolute_difference_as_percent_of_the_mean_size": 16.3, "mean_absolute_difference_in_changes_between_members_as_percent_of_their_mean_size": 709.5}}}, {"quantity": "Ehrlich–Schwoebel barrier, by exchange, in eV", "methods_and_checks": ["Plane-wave PAW in the DFT code. Sites and paths were searched on a learned potential that was corrected to each member's first method, and were converged in every semilocal one, while any hybrid's values are single points. The steps lie only four to six rows apart, and wider terraces weren't tried. That, the slab's thinness and its k-mesh can each move a small value by a large part of itself. An Ehrlich–Schwoebel barrier is the descent's saddle less that of the terrace's hop. Against 5 measured barriers along steps, r²SCAN+rVV10's median error is 35% (0.27 eV), and against 10 measured Ehrlich–Schwoebel barriers it is 0.15 eV (120% of their mean size), with 0.68 eV the worst. PBEsol's are 39% and 136%, and RPBE's 30% and 98%. Always guessing the median measured value would err by 18% and 0.05 eV (44%), so both miss our marks. It was noticed afterwards that one measured descent probably counts from a trap at the step's brink. Counted so, r²SCAN+rVV10's median error falls to 0.10 eV (85%), which still misses. Real steps have kinks, at which descent can be easier."], "members": [{"member": "a B step (with a triangular microfacet) of Ti(0001)", "note": "Its own record lists a doubt.", "PBEsol": 0.153, "RPBE": 0.216}, {"member": "an A step (with a square microfacet) of Ti(0001)", "note": "Its own record lists a doubt.", "PBEsol": 0.22, "RPBE": 0.322}], "agreement": {"margin": 0.02, "all methods": {"on_each_member's_sign": {"agree": 2, "disagree": 0}, "on_each_pair's_order": {"agree": 1, "disagree": 0}}, "RPBE against PBEsol": {"on_each_member's_sign": {"agree": 2, "disagree": 0}, "on_each_pair's_order": {"agree": 1, "disagree": 0}, "mean_difference": 0.0825, "mean_absolute_difference_as_percent_of_the_mean_size": 44.2, "mean_absolute_difference_in_changes_between_members_as_percent_of_their_mean_size": 58.2}}}, {"quantity": "energy at the step's foot, from the terrace, in eV", "methods_and_checks": ["Plane-wave PAW in the DFT code. Sites and paths were searched on a learned potential that was corrected to each member's first method, and were converged in every semilocal one, while any hybrid's values are single points. The steps lie only four to six rows apart, and wider terraces weren't tried. That, the slab's thinness and its k-mesh can each move a small value by a large part of itself. It is negative where the step's foot binds the adatom more strongly than the terrace does. It wasn't checked against measurements."], "members": [{"member": "a B step (with a triangular microfacet) of Ti(0001)", "note": "Its own record lists a doubt.", "PBEsol": -0.378, "RPBE": -0.344}, {"member": "an A step (with a square microfacet) of Ti(0001)", "note": "Its own record lists a doubt.", "PBEsol": -0.526, "RPBE": -0.533}], "agreement": {"margin": 0.02, "all methods": {"on_each_member's_sign": {"agree": 2, "disagree": 0}, "on_each_pair's_order": {"agree": 1, "disagree": 0}}, "RPBE against PBEsol": {"on_each_member's_sign": {"agree": 2, "disagree": 0}, "on_each_pair's_order": {"agree": 1, "disagree": 0}, "mean_difference": 0.0135, "mean_absolute_difference_as_percent_of_the_mean_size": 4.5, "mean_absolute_difference_in_changes_between_members_as_percent_of_their_mean_size": 27.7}}}, {"quantity": "adsorption energy at the step's foot, in eV", "methods_and_checks": ["Plane-wave PAW in the DFT code. Sites and paths were searched on a learned potential that was corrected to each member's first method, and were converged in every semilocal one, while any hybrid's values are single points. The steps lie only four to six rows apart, and wider terraces weren't tried. That, the slab's thinness and its k-mesh can each move a small value by a large part of itself. An adsorption energy is from the clean slab and the free atom, and is negative where the atom binds. Against 26 measured adsorption energies of metal atoms, nearly all on metals, r²SCAN+rVV10's median error is 26% (0.53 eV; always guessing the measured median gives 15%), and it binds too strongly in 21. That misses our mark of 10%."], "members": [{"member": "a B step (with a triangular microfacet) of Ti(0001)", "note": "Its own record lists a doubt.", "PBEsol": -5.969, "RPBE": -4.725}, {"member": "an A step (with a square microfacet) of Ti(0001)", "note": "Its own record lists a doubt.", "PBEsol": -6.111, "RPBE": -4.914}], "agreement": {"margin": 0.02, "all methods": {"on_each_member's_sign": {"agree": 2, "disagree": 0}, "on_each_pair's_order": {"agree": 1, "disagree": 0}}, "RPBE against PBEsol": {"on_each_member's_sign": {"agree": 2, "disagree": 0}, "on_each_pair's_order": {"agree": 1, "disagree": 0}, "mean_difference": 1.22, "mean_absolute_difference_as_percent_of_the_mean_size": 20.2, "mean_absolute_difference_in_changes_between_members_as_percent_of_their_mean_size": 33.1}}}]}